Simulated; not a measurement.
{"formula": "CaSn2S4", "space_group": "Ama2", "property": "orbital make-up of the electronic states", "method": {"name": "r²SCAN+rVV10, with Löwdin's projections of the states", "program": "our DFT code", "known_error": "In our tests on 61 crystals, our DFT code and VASP agreed within 0.05 eV on a centre and 1 point on a share nine times in ten, but another choice of orbitals often changes a share by 10 to 60% of itself, and typically moves a centre by 0.1 eV, or by 0.3 for an early metal's d and 0.7 for a metal's p."}, "notes": ["Our DFT code projects the states on free atoms' orbitals, made orthogonal by Löwdin's method, and our own script averages over energy, so counts and shares are approximate.", "A shell's centre is the mean energy of the middle 80% of its filled states, over all its element's atoms, and its marks are the means around their 10% and 90% points. Its count includes its share of the bonds, so a formally empty shell has one too.", "Energies are from the valence-band top, and states are counted down to −17 eV. A shell may have gaps between its marks, so its centre is a mean and needn't be a level. Weight in a distant band can pull a mark far out, and the centre too.", "The shares of the highest filled and the lowest empty state are means over any states that are degenerate with them. Those within 0.3 eV can differ, since a flatter band nearby can outweigh that state.", "The rest of the states lies in shells that aren't named, such as most elements' outer s, or in no orbital, as between the atoms. Most metals' empty p shells aren't projected on, so their neighbours' counts and shares take in part of that weight.", "The empty d shell of Ca is projected on for the shares, and not for the counts.", "The d shell of Ca is wide enough to take in part of the neighbours' states, so its weight in the filled states can be too high.", "These states are calculated without spin–orbit coupling, which would split Sn 5p.", "The remaining notes are on the crystal's structure and ground state.", "The gap in r²SCAN+rVV10 is typically 20 to 30% too narrow, by our tests."], "structure": {"cell": {"a": 9.545, "b": 9.908, "c": 7.206}, "sites": [["Ca", "4a", 0, 0, 0], ["Sn", "4b", 0.25, 0.192, 0.4576], ["Sn", "4b", 0.25, 0.279, 0.9694], ["S", "4b", 0.25, 0.0643, 0.8044], ["S", "4b", 0.25, 0.4686, 0.7623], ["S", "8c", 0.0452, 0.2679, 0.1585]], "relaxed_in": "r²SCAN+rVV10", "starting_structure": "a calculated one from the Open Quantum Materials Database"}, "values": {"filled_shells": {"Sn 5s": {"electrons_per_atom": 1.5, "centre_eV": -6.67, "lower_mark_eV": -12.8, "upper_mark_eV": -1.1}, "Sn 5p": {"electrons_per_atom": 1.8, "centre_eV": null, "lower_mark_eV": null, "upper_mark_eV": -1.9}, "S 3p": {"electrons_per_atom": 4.8, "centre_eV": -2.67, "lower_mark_eV": -5.5, "upper_mark_eV": -1.1}}, "shares_within_0.3_eV_of_the_valence_band_top_percent": {"S 3p": 53, "Sn 5s": 32, "Sn 5p": 9, "Ca 3d": 2, "the rest": 3}, "shares_within_0.3_eV_of_the_conduction_band_bottom_percent": {"Sn 5p": 38, "S 3p": 23, "Sn 5s": 18, "Ca 3d": 7, "the rest": 13}, "shares_of_the_highest_filled_state_percent": {"S 3p": 51, "Sn 5s": 37, "Sn 5p": 7, "Ca 3d": 3, "the rest": 3}, "shares_of_the_lowest_empty_state_percent": {"Sn 5p": 40, "S 3p": 21, "Sn 5s": 18, "Ca 3d": 8, "the rest": 14}}, "ground_state": {"method": "r²SCAN+rVV10", "program": "our DFT code", "energy_above_hull_meV_per_atom": 81, "magnetic_order": "none"}, "notes_on_the_results": {"notes": ["Part of Sn 5p lies far down, among the s bands, which pull its lower mark down to −12.9 eV, and can pull its centre too, which comes out at −5.51 eV, so neither is given as a value."]}, "run_times": {"this_property": ["Our DFT code, r²SCAN+rVV10 single point with density of states, 2 runs (14 atoms, 75 k-points, 600-point k-mesh for the density of states): 43 to 49 s each on 16 vCPUs (AMD EPYC).", "Of these, the runs added for the analysis of the shells (methods run: r²SCAN+rVV10) used 11 vCPU-minutes.", "Of these, the runs added for the analysis of the band edges (methods run: r²SCAN+rVV10) used 13 vCPU-minutes.", "A calculation may also rest on runs that weren't added for it."]}}